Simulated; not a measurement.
{"formula": "Ba2RhIrO6", "space_group": "C2/m", "property": "magnetic ordering temperature, exchange couplings and magnons", "method": {"name": "r²SCAN linear response, with a classical Monte Carlo", "program": "The DFT code and UppASD 6.0.2"}, "notes": ["These values belong to the calculated collinear order, which may well not be the real one, and another order would have others.", "The spins are turned slightly, with all the electrons free to relax, and the energy is mapped on E = −Σ J e·e over pairs of unit vectors, so a positive J favours parallel spins.", "The model leaves out anisotropy, which can hold a collinear order against a small gain.", "The Curie–Weiss temperature is much rougher than an ordering temperature, and can have the wrong sign where couplings compete.", "A coupling's neighbours are the number of such pairs that an atom of its first site has, on average.", "An element's sites are numbered as they come in the structure.", "The values leave out spin–orbit coupling.", "The remaining notes are on the crystal's structure and ground state.", "The magnetic orders were compared without spin–orbit coupling, which is strong on Ir, and can change which is lowest.", "r²SCAN can choose the wrong magnetic order, or give one to a crystal that really has none."], "caution": "Some of these results are doubtful; see the notes after them.", "structure": {"cell": {"a": 9.932, "b": 5.782, "c": 10.352, "beta": 111.31}, "sites": [["Ba", "4i", 0.1275, 0, 0.3777], ["Ba", "4i", 0.2804, 0, 0.8577], ["Rh", "4i", 0.4155, 0, 0.2264], ["Ir", "2a", 0, 0, 0], ["Ir", "2d", 0, 0.5, 0.5], ["O", "4i", 0.2142, 0, 0.0783], ["O", "4i", 0.3844, 0, 0.619], ["O", "8j", 0.005, 0.2382, 0.8642], ["O", "8j", 0.1205, 0.2704, 0.6406]], "relaxed_in": "r²SCAN", "starting_structure": "a calculated one from the Alexandria database"}, "values": {"neel_temperature_K": null, "mean_field_temperature_K": null, "curie_weiss_temperature_K": 105, "model_keeps_the_order": false, "magnon_bandwidth_meV": null, "mean_spins_with_what_they_induce_μB": {"Ir1": 2.1, "Ir2": 1.88}, "chief_couplings": [{"pair": "Ir1–Ir2", "distance_Å": 5.72, "neighbours": 2, "spins": "opposed", "J_meV": 3.65}, {"pair": "Ir1–Ir2", "distance_Å": 5.93, "neighbours": 4, "spins": "parallel", "J_meV": 4.02}, {"pair": "Ir1–Ir2", "distance_Å": 8.14, "neighbours": 4, "spins": "opposed", "J_meV": 0.12}, {"pair": "Ir2–Ir2", "distance_Å": 5.75, "neighbours": 4, "spins": "opposed", "J_meV": 2.05}, {"pair": "Ir2–Ir2", "distance_Å": 5.78, "neighbours": 2, "spins": "parallel", "J_meV": 0.82}, {"pair": "Ir2–Ir2", "distance_Å": 10.35, "neighbours": 2, "spins": "parallel", "J_meV": -0.29}, {"pair": "Ir1–Ir1", "distance_Å": 5.78, "neighbours": 2, "spins": "parallel", "J_meV": -0.9}]}, "ground_state": {"method": "r²SCAN", "program": "dft", "energy_above_hull_meV_per_atom": 3, "magnetic_order": "antiferromagnetic"}, "notes_on_the_results": {"notes": ["In this calculation it has a gap of only 0.09 eV. That is judged on a k-mesh, between whose points so narrow a gap may close. The moments on Rh (0.21 μB), O2 (0.14 μB), O3 (0.14 μB) and O1 (0.12 μB) count as induced, and not as spins. Induced moments are by Hirshfeld's partitioning.", "All of one atom's couplings add up to: Ir1 +6.75, Ir2 +1.38 meV. In such a sum each counts as positive where it favours this order. The model fades them out between 7 and 14 Å, and each sum is of the faded ones, though the chief couplings are given whole. In the model, parallel spins lie 12 meV per spin below this order, with the structure held.", "Cooled in UppASD, the model ends in another collinear order, 12 meV per spin below this order. That gain is 85.4% of the cooled state's energy. In that state the Ir1–Ir2 pairs at 5.72 Å that are opposed in this order have a mean cosine of +1.00, and the Ir2–Ir2 pairs at 5.75 Å that are opposed in this order have a mean cosine of +1.00.", "In a classical Monte Carlo (UppASD) the cooled state orders at 83 K, against 110 K in mean field. Since that state isn't the collinear order that was calculated, neither of its temperatures is given as a value. Couplings from small turns may not hold so far from the calculated order, so they suggest only that turning some spins would lower it.", "The response is on a k-mesh of 180 points, with a smearing of 0.1 eV. The DFT code warned that this smearing is too wide for a gap on that mesh, so the couplings may be far from those at 0 K.", "With the same couplings, quantum spins that all had one S would have mean-field and Curie–Weiss temperatures (S + 1)/S times as large as these classical ones. But the model's moments differ in size, and if the real spins do too, no such factor holds.", "The remaining notes are on the crystal's structure and ground state.", "The gap with spin–orbit coupling isn't given, since it didn't pass our checks.", "The crystal's relaxation began in space group R-3m with 20 atoms in the primitive cell, and didn't keep that symmetry.", "Against the structure on which the magnetic orders were first compared, the lowest one's relaxation strains the crystal by up to 2.4% and shifts atoms by up to 0.48 Å.", "Without a U, the gap in r²SCAN of a compound with moments on an open d shell can be several times too narrow."]}, "run_times": {"this_property": ["r²SCAN single point (40 atoms, 32 k-points, spin-polarised, light settings): 14 s on 16 vCPUs (AMD EPYC).", "r²SCAN single point with exchange couplings (40 atoms, 180 k-points, spin-polarised): 32 min on 16 vCPUs (Intel Xeon).", "UppASD, classical Heisenberg Monte Carlo temperature scan with the model's ground state (4 spins and 160 couplings per cell, supercells of some thousands of spins): 1.9 min on 2 vCPUs (AMD EPYC).", "Together these used 8.7 vCPU-hours."]}}